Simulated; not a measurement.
{"film": "amorphous Ga–Zn oxide (Ga:Zn = 1:5)", "defect": "an added H₂ molecule", "series": "H₂ molecules in amorphous Ga–Zn oxide (Ga:Zn = 1:5), from site to site", "method": "Plane-wave PAW DFT in our DFT code, at the one k-point (¼, ¼, ¼) and at the film's own fixed lattice. r²SCAN found the structures, with the middle of a smooth cutoff at 330 eV in the searches and then at 540 eV. HSE06, DD-PBE0 and HISS are single points at those structures, at 510 eV. DD-PBE0 has 1/ε∞ = 0.288 of exact exchange, by the film's calculated ε∞, and HISS is a double range-separated hybrid. An even number of electrons was relaxed without spin, and then tested for a lower magnetic state in r²SCAN, but in the hybrids only at saddles with a narrow gap. \"HSE06, relaxed\" is no single point, but has each structure converged again in HSE06. At each charge DFT relaxed starting structures about the site, and for a full shell that stayed there a learned potential proposed more. The lowest form at the site was taken, which needn't be the lowest in the cell. Where hops were searched, it then settled, step by step, into any lower minimum that it reaches with its electrons kept, either over less than 0.2 eV or, if that minimum is no hop away, by a way no higher than its lowest hop. Values are for the settled form unless they say otherwise. Only intact H₂ was searched, and a split pair may lie lower. Its turning is treated as a harmonic vibration, which is crude in a wide void. A formation energy has the Fermi level at the conduction edge, counts O from ½O₂ and H from ½H₂ at rest, and has Kumagai and Oba's correction for a charge's images. A level (q/q′) is the Fermi level at which those charges tie. Levels are counted from the same method's conduction edge in the perfect cell, with its atoms at rest, so a negative one is in the gap and a positive one in the band. That edge is at Γ, from a 2×2×2 mesh. Electrons that spread over more than a quarter of the atoms are the band's, and give no value. Atoms' shares and charges, lengths and harmonic wavenumbers are r²SCAN's. A free energy adds the ideal gas and three modes for each atom that comes or goes, and no other change in the film's vibrations or edges. To see whether the glass itself had relaxed, each full shell's form was undone, with any missing O put back in the best of up to 25 holes. A form one hop away wasn't, and may include such a gain. It's the end of one of the lowest few hops, and others may end lower. In, Ga and Zn count as bonded to O within 2.65, 2.35 and 2.5 Å, and to H within 2.45, 2.2 and 2.25. A bond to O is broken or made if it passes that by 0.15 Å on both sides. Coordinates are in Å from the O, the vacant site, the H or the middle of two H.", "film's_making": "The film is modelled by 7 cubic, periodic and stoichiometric cells of 150 atoms, with no surface and no hydrogen of their own. A learned potential cooled each from a melt, at 30 K/ps from 1,900 to 700 K, at no pressure. Most compositions were cooled more slowly, but those like this one then tend to crystallise. 1 more of this film's cells was dropped for beginning to crystallise. r²SCAN relaxed the cells to zero pressure, though a cube keeps a shear stress of about 1 GPa, and aged them: it put a vacancy (neutral, and +2) or a proton at each O, or a hydride beside each metal atom, relaxed, undid that and relaxed again, and kept any form that was over 0.04 eV lower with no O–O or metal–metal bond. A wider search can still find lower ones. A sputtered or ALD film isn't made so, and its structure may differ.", "known_errors": "At 34 sites r²SCAN's search was repeated with twice the effort and another seed. Of their 60 forms, 49 kept their energy within 0.05 eV. Seven came out lower, by up to 0.4 eV (about 30% of r²SCAN's gap), and four higher, by up to 0.75. Forms in five compositions were relaxed again in cells eight times as large, in r²SCAN at the lower cutoff and with no new search. Some bare vacancies then gave their electrons to the band, and fell by 0.4 to 1.5 eV (30% of r²SCAN's gap or more), so the small cell can hold forms that a film wouldn't. They were all three neutral ones whose filled level lay within 0.3 eV of the conduction edge, three of 13 from there to 0.7, and seven of nine at +1 within 0.6, but none of 13 deeper forms. With electrons kept at the defect, 39 levels moved by 0.05 eV (root mean square; 4% of that gap), and 81 formation energies by 0.06, but 20 others, in which more than five atoms move over 0.5 Å, by 0.18 (15%). At the same structures, 16 r²SCAN levels differed in VASP by 0.04 eV, and 40 formation energies by 0.07 (root mean squares; 3 and 5% of the gap). From each method's conduction edge, 29 levels lay on average 0.57 eV higher in r²SCAN than in the RPA with G₀W₀'s edge, and 0.40 higher in HSE06 (19 and 14% of G₀W₀'s gap). DD-PBE0's and HISS's differed from the RPA's by 2 and 5% of it (root mean squares), though their gaps are 17% wider.", "lab_check": "We found no measured energy of H₂ in such a film, so that is unchecked. In crystalline ZnO, r²SCAN's harmonic H–H stretch was 1.4% under the one that measured lines imply.", "cell": {"atoms": "Ga12 Zn60 O78", "side_Å": 12.41, "film's_density_g/cm³": 5.27}, "site": "cell 3, site 72, an O that was chosen beside its cell's widest void", "cell's_gap_eV": {"r²SCAN": 1.32, "HSE06": 2.51, "DD-PBE0": 3.58, "HISS": 3.39, "HSE06, relaxed": 2.53}, "charges": [{"charge": "0", "starting_structures": "33", "hydrogen_is": "H₂", "hydrogen": [{"nearest_O_Å": 2.43, "other_H_Å": 0.749, "Bader_charge_e": 0.02}, {"nearest_O_Å": 2.472, "other_H_Å": 0.749, "Bader_charge_e": -0.03}], "from_the_chosen_site_Å": 3.08, "film's_change": {"furthest_move": "O by 0.04 Å"}, "atoms_within_3.5_Å_xyz": "H 0.05 -0.13 0.35; H -0.05 0.13 -0.35; Zn 2.26 -0.15 -1.33; O -0.54 -1.73 2.08; O 0.77 0.19 -2.68; O -2.88 -0.37 0.45; O 2.99 -0.04 0.49; O 0.54 1.89 2.40; Zn -2.53 1.06 1.62; O -0.98 2.83 -1.43; Zn -0.58 1.64 -2.85; Zn 2.33 1.43 1.93; Zn -2.52 -2.14 0.86; O -1.32 -1.81 -2.62; O 1.64 -3.02 0.33", "H's_wavenumbers_cm⁻¹": [4286, 446, 377, 297, 268, 137], "formation_energy_eV": {"r²SCAN": -0.04, "HSE06": 0.06, "DD-PBE0": 0.05, "HISS": 0.02, "HSE06, relaxed": 0.06}, "to_add_for_a_free_energy_eV": {"for its H, against 0.05 bar of H₂": {"100 °C": 0.53, "250 °C": 0.71, "400 °C": 0.9}}}], "note_on_the_runs": "A run of rough relaxations has up to four, with the time of all and the steps of the longest.", "run_times": ["rough r²SCAN relaxations of a search, in our DFT code, 11 runs (150 to 152 atoms): 62 to 1,362 s each on 4 vCPUs (AMD EPYC, Intel Xeon).", "relaxations with a learned potential, and not DFT (152 atoms): 6 s on one shared H100.", "r²SCAN relaxation and single point, in our DFT code, 2 runs (150 to 152 atoms): 154 to 212 s each on 8 vCPUs (AMD EPYC, Intel Xeon).", "single points in HSE06, DD-PBE0, HISS, with the search for lower states, in our DFT code, 2 runs (150 to 152 atoms): 47 to 57 s each on one H100.", "HSE06 relaxation and single point, in our DFT code, 2 runs (150 to 152 atoms): 21 s each on one H100.", "r²SCAN force constants by finite differences, in our DFT code (152 atoms): 234 s on 8 vCPUs (AMD EPYC).", "the molecule H₂ in each method, in our DFT code (2 atoms): 46 s on one H200.", "single points in r²SCAN, HSE06, DD-PBE0, HISS, with the search for lower states, in our DFT code (150 atoms): 154 s on one H100.", "single points in HSE06, with the search for lower states, in our DFT code (150 atoms): 33 s on one H100."]}